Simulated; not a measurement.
{"formula": "Co7Rh", "space_group": "P-6m2", "property": "optical response and colour of a metal", "method": {"name": "r²SCAN", "program": "dft", "known_error": "In our tests on 21 metals, its reflectance near 633 nm missed the measured one by 4 percentage points in the median, but by 19 to 28 in copper, TiN and AuAl₂, and in an earlier test by 38 in VN."}, "notes": ["The spectrum is that of independent particles, without local fields or spin–orbit coupling. The free electrons' damping isn't calculated, but taken as 0.1 eV. The transitions between bands are smeared by 0.1 eV, and their lifetimes, which would smooth peaks and dips, are left out.", "A reflectance is a flat surface's at normal incidence, and the colour is that of its mirror reflection in daylight. They and ε are means over polarisations. The film is free-standing and has that mean ε, and the sunlight is AM1.5G. The sphere is far smaller than the wavelength, and a value for a range is a mean over photon energy.", "These are the figures of the magnetic order that is given, and can change much with that order. The plasma energy and colour can be far off if the moments are false.", "The lowest plasmon is taken as the first energy at which ε₁ rises through zero with an ε₂ under 2, or under 5 if that zero is sharp.", "The remaining notes are on the crystal's structure and ground state.", "r²SCAN puts the magnetic metals Cr, Fe and Co too low in energy beside many of their compounds, so one that has been made can seem unstable, most of all where that element is among its competing phases.", "r²SCAN can give a metal moments that are too large, or that the real one lacks, and can choose the wrong order."], "caution": "The crystal's structure or ground state is in some doubt; see the notes after the results.", "values": {"unscreened_plasma_energy_of_free_electrons_eV": 5.69, "least_unscreened_plasma_energy_over_polarisations_eV": 5.62, "polarisation_of_plasmon_and_onset": "none, as they are those of the mean ε", "lowest_plasmon_eV": null, "interband_onset_eV": null, "reflectance_percent": {"450 nm": 69, "550 nm": 69, "633 nm": 66, "650 nm": 66}, "permittivity_at_633_nm": {"ε1": -6.3, "ε2": 37}, "interband_ε2": {"0.5 eV": 45, "0.75 eV": 28, "1 eV": 27, "1.25 eV": 44, "1.5 eV": 48, "2 eV": 36, "3 eV": 16, "5 eV": 5.3}, "plasmonic_quality_−ε1/ε2_at_633_nm": 0.17, "colour_CIELAB": {"L*": 86, "a*": -2, "b*": 0, "C*": 2}, "sunlight_absorbed_by_an_opaque_piece_percent": 31, "daylight_through_a_10_nm_film_percent": 11, "width_of_hyperbolic_range_eV": 0.0, "absorption_of_a_small_sphere_in_water_um2_per_um3": {"400 to 700 nm": 9.4, "700 to 1350 nm": 3.4}, "mean_interband_ε2_from_800_to_2500_nm": 36}, "structure": {"cell": {"a": 5.038, "c": 4.063}, "sites": [["Co", "1a", 0, 0, 0], ["Co", "3j", 0.5046, 0.4954, 0], ["Co", "3k", 0.8331, 0.1669, 0.5], ["Rh", "1d", "1/3", "2/3", 0.5]], "relaxed_in": "r²SCAN", "starting_structure": "a calculated one from the Alexandria database"}, "ground_state": {"method": "r²SCAN", "program": "dft", "energy_above_hull_meV_per_atom": 39, "magnetic_order": "ferromagnetic"}, "notes_on_the_results": {"notes": ["The free electrons' plasma energy is 5.69 eV (5.6 across c and 5.8 along c). The mean ε₁ first rises through zero at 1.04 eV, but with an ε₂ of 32 that is too damped to count as a plasmon. The mean ε has no plasmon up to 24 eV.", "Up to 8 eV, the mean ε₂ of the transitions between bands has local peaks of 52 at 1.4 eV and 4.8 at 7.2 eV. It is already over 1 at 0.3 eV, the lowest energy that is looked at, so no onset is given.", "The absorption of a small sphere of it in water has no strong, clear peak between 0.5 and 5 eV, but rises to 97 μm² per μm³ by 5 eV. The sphere's plasmon needs ε₁ near −3.5 and a small ε₂.", "From 0.99 eV to 1.19 eV, ε₁ is negative for one polarisation and positive for another. But to count as hyperbolic it has to be larger in size than ε₂ in both, and no such range is 0.05 eV wide. Within that stretch it comes nearest at 1.08 eV, where ε is 10 + 34i across c and −9.0 + 31i along c.", "The remaining notes are on the crystal's structure and ground state.", "The ground state leaves out spin–orbit coupling, which is strong on Rh, and can change or remove the moments, and with them the order and any gap."]}, "run_times": {"this_property": ["r²SCAN single point with independent-particle optics (8 atoms, 1,200 k-points, 148 bands, k·p interpolation between the k-points, spin-polarised): 4.9 min on 4 vCPUs (AMD EPYC)."]}}